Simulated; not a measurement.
{"formula": "BiTeO4", "space_group": "Cc", "property": "Bader charges", "method": {"name": "r²SCAN, with Bader's analysis of the density", "program": "our DFT code", "known_error": "In our tests on over 100 crystals, our DFT code's and VASP's mean charges of an element differed by 0.01 e in the median, and by about 0.3 e at most, in perchlorates, where our DFT code's match a calculation with all the electrons."}, "notes": ["Sites are numbered by element in the order of the structure's list, and are given only where an element's atoms differ by 0.05 e or more.", "A Bader charge is not an oxidation state: in a salt it's usually smaller, and in an alloy it also counts how the atoms share the space.", "Our own script averages the atoms' charges, and gives any maximum of the density on a bond between two like atoms of a non-metal or metalloid to those atoms.", "The values leave out spin–orbit coupling.", "The remaining notes are on the crystal's structure and ground state.", "With spin–orbit coupling a gap in r²SCAN is usually too narrow, so it needn't be nearer the real one than the gap without."], "structure": {"cell": {"a": 12.84, "b": 5.606, "c": 10.297, "beta": 114.69}, "sites": [["Bi", "4a", 0, 0.0352, 0], ["Bi", "4a", 0.2248, 0.4554, 0.5849], ["Te", "4a", 0.0027, 0.4919, 0.239], ["Te", "4a", 0.2727, 0.0803, 0.8569], ["O", "4a", 0.0747, 0.2796, 0.4003], ["O", "4a", 0.1034, 0.2648, 0.8593], ["O", "4a", 0.1056, 0.3786, 0.16], ["O", "4a", 0.1845, 0.101, 0.6517], ["O", "4a", 0.3165, 0.3961, 0.8394], ["O", "4a", 0.3933, 0.0912, 0.3226], ["O", "4a", 0.4032, 0.2546, 0.626], ["O", "4a", 0.4291, 0.2161, 0.0873]], "relaxed_in": "r²SCAN", "starting_structure": "a calculated one from the Materials Project"}, "values": {"mean_charges_e": {"Bi": 2.06, "Te": 2.92, "O": -1.24}, "charges_of_unlike_sites_e": {"Bi1": 2.1, "Bi2": 2.02, "Te1": 3.41, "Te2": 2.42}, "mean_basin_volumes_Å3": {"Bi": 17.8, "Te": 12.7, "O": 13.4}}, "ground_state": {"method": "r²SCAN", "program": "our DFT code", "energy_above_hull_meV_per_atom": 0, "magnetic_order": "none"}, "notes_on_the_results": {"notes": ["The remaining notes are on the crystal's structure and ground state.", "Without spin–orbit coupling, a wide gap in r²SCAN of an oxide of Bi is typically within about 10% of the measured edge of absorption."]}, "run_times": {"this_property": ["Our DFT code, r²SCAN single point with Bader charges (24 atoms, 120 k-points): 20 s on 16 vCPUs (AMD EPYC)."]}}